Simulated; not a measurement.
{"formula": "RbMgBO3", "space_group": "P2_13", "property": "Seebeck coefficient against doping and temperature", "of": {"carriers": "holes"}, "method": {"name": "Boltzmann equation at a constant relaxation time, on HSE06's bands with spin–orbit coupling, as our own script fitted them to its levels and r²SCAN's", "program": "The DFT code and BoltzTraP2 26.3.1", "known_error": "In our only tests with gaps over 1 eV in r²SCAN, on three oxides and TiCoSb, whose gaps reach 2.2 eV, it fell short of all 14 measured coefficients, typically by a third."}, "notes": ["BoltzTraP2 interpolated the bands from 67 k-points that symmetry leaves distinct, and misses further points near the edges by about 2 meV.", "Each mass is that of one parabolic band with as many holes and the same conductivity or Seebeck coefficient.", "While one sign of carrier conducts, the coefficient depends on how the relaxation time changes with energy, and not on its length. The second set of values has scattering in proportion to the density of states, which in doped crystals missed measurements by more, nearly always falling short, and sometimes had the wrong sign.", "Doping only moves the Fermi level in the static crystal's bands, which is crude at 10²¹ per cm³. Phonon drag and polarons are left out, and whether the crystal can be so doped or so heated isn't calculated.", "The remaining notes are on the crystal's structure and ground state.", "The gap in r²SCAN is typically 20 to 30% too narrow, by our tests."], "caution": "Some of these results are doubtful; see the notes after them.", "structure": {"cell": {"a": 6.936}, "sites": [["Rb", "4a", 0.1079, 0.1079, 0.1079], ["Mg", "4a", 0.39, 0.39, 0.39], ["B", "4a", 0.8531, 0.8531, 0.8531], ["O", "12b", 0.0002, 0.347, 0.7797]], "relaxed_in": "r²SCAN", "starting_structure": "a calculated one from the Materials Project"}, "values": {"net_doping_per_cm3": [1e+18, 1e+19, 1e+20, 1e+21], "seebeck_coefficient_microvolt_per_K": {"300 K": [791, 593, 394, 191], "600 K": [815, 616, 417, 214], "900 K": [830, 632, 433, 232]}, "seebeck_coefficient_with_scattering_by_density_of_states_microvolt_per_K": {"300 K": [801, 602, 403, 197], "600 K": [822, 624, 425, 222], "900 K": [842, 644, 445, 244]}, "conductivity_over_relaxation_time_1e18_per_ohm_m_s": {"300 K": [0.0047, 0.047, 0.47, 4.6], "600 K": [0.0037, 0.037, 0.37, 3.6], "900 K": [0.0029, 0.029, 0.29, 2.8]}, "fermi_level_below_the_valence_band_top_eV": {"300 K": [-0.2, -0.14, -0.08, -0.01], "600 K": [-0.42, -0.3, -0.18, -0.05], "900 K": [-0.66, -0.48, -0.3, -0.11]}, "conductivity_mass_in_electron_masses": {"300 K": [6.0, 6.0, 6.0, 6.1], "600 K": [7.5, 7.5, 7.6, 7.9], "900 K": [9.6, 9.6, 9.6, 10]}, "seebeck_mass_in_electron_masses": {"300 K": [10, 10, 9.9, 8.9], "600 K": [6.0, 6.0, 6.0, 5.4], "900 K": [4.5, 4.5, 4.5, 4.2]}, "highest_power_factor_over_relaxation_time_1e10_W_per_m_K2_s": {"300 K": 17, "600 K": 16, "900 K": 15}, "doping_at_that_power_factor_per_cm3": {"300 K": 1e+21, "600 K": 1e+21, "900 K": 1e+21}, "seebeck_coefficient_at_that_power_factor_microvolt_per_K": {"300 K": 191, "600 K": 214, "900 K": 232}, "gap_of_these_bands_eV": 6.19}, "ground_state": {"method": "r²SCAN", "program": "dft", "energy_above_hull_meV_per_atom": 0, "magnetic_order": "none"}, "notes_on_the_results": {"notes": ["The holes are so heavy that they may hop rather than move in bands, which the calculation assumes.", "The bands are r²SCAN's, corrected by a fit to HSE06's own levels at 34 k-points. Near the edges the fit misses a point that is left out of it by about 1 meV, on average.", "The bands have a gap of 6.19 eV, against a gap of 5.13 eV in r²SCAN with spin–orbit coupling.", "Within 0.3 eV of their top, the valence bands have maxima at a point near k = (0.23, 0.23, 0) (one valley), at X (3 valleys, 0.03 eV lower), at R (one valley, in one spin–orbit branch, 0.16 eV lower), at R (one valley, 0.17 eV lower) and further off at other points. Here k is in the reciprocal axes of the conventional cell. Valleys with a barrier of under 15 meV between them count as one. Where the coupling parts the spins, a valley that is named for a point may lie beside it.", "The highest power factor is sought among the dopings of 10¹⁷ to 10²¹ per cm³ that give the coefficient the carriers' own sign, and leave the Fermi level within 0.5 eV of the gap. At 300, 600 and 900 K it is still rising at one of those limits."]}, "run_times": {"this_property": ["r²SCAN+SOC single point with band energies, 4 runs (24 atoms, 32 k-points): from 16 s (bands at 4 k-points) to 2.0 min (bands at 68 k-points) on 16 vCPUs (Intel Xeon), summing to 3.5 min.", "Gaussian-process model of a hybrid's correction to the bands, 3 runs: 1 s each on 4 vCPUs (AMD EPYC), summing to 3 s.", "HSE06+SOC single point with band energies, 5 runs (24 atoms, 3×3×3 k-mesh, bands at 6 k-points, light settings): 73 s to 3.6 min each on 32 vCPUs, summing to 13 min.", "BoltzTraP2, band interpolation and Boltzmann transport (24 atoms, 36 bands, 67 irreducible k-points): 4 s on 4 vCPUs (AMD EPYC).", "BoltzTraP2, band interpolation and search for valleys (24 atoms, 36 bands, 67 irreducible k-points): 1 s on 4 vCPUs (AMD EPYC).", "Together these used 7.9 vCPU-hours."]}}